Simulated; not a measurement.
{"formula": "MnPdAu", "space_group": "Cm", "property": "relaxed structure and formation energy", "method": {"name": "r²SCAN", "program": "dft", "known_error": "On magnetic metals in our tests, it missed measured formation enthalpies by 0.08 eV per atom and volumes by 2% on average. Its competing phases and elements may have used any of our builds. Put on one zero, their energies agreed within 0.13 meV per atom in nine of ten, but about one magnetic run in fifty ended in another state."}, "notes": ["DFT took every step of the relaxation. No distortion of lower symmetry was looked for, except any that an order of spins or orbitals brings, so the crystal may be unstable against one.", "The values with spin–orbit coupling rest on a further run, with no atom moved and the spins started along c. All the others leave it out.", "The hull is built from a list of measured and predicted phases of these elements, in the same method. Most of those were relaxed by a learned potential and then loosely by DFT, which in a few left the potential's cell as it was.", "In our tests the cohesive energies of 22 transition metals missed by 0.4 eV per atom on average, and a compound carries its elements' errors in proportion.", "The states at the Fermi level are averaged over about 0.1 eV.", "The formation energy is relative to antiferromagnetic δ-Mn (lower in r²SCAN than its usual form), fcc Pd (ferromagnetic in r²SCAN, unlike the real metal; the moments lower that metal by about 10 meV per Pd atom) and fcc Au.", "Our list of phases has no other structure of this formula, so none was compared.", "r²SCAN can give a metal moments that are too large, or that the real one lacks, and can choose the wrong order.", "r²SCAN's large moments on Mn made several metals' volumes over 5% too large in our tests."], "caution": "Some of these results are doubtful; see the notes after them.", "structure": {"cell": {"a": 9.162, "b": 3.708, "c": 2.917, "beta": 107.52}, "sites": [["Mn", "2a", 0, 0, 0], ["Pd", "2a", 0.3473, 0, 0.3452], ["Au", "2a", 0.6684, 0, 0.6693]], "relaxed_in": "r²SCAN", "before_relaxation": {"source": "a calculated one from the Alexandria database", "space_group": "I4mm", "cell": {"a": 3.015, "c": 10.629}, "sites": [["Mn", "2a", 0, 0, 0], ["Pd", "2a", 0, 0, 0.3488], ["Au", "2a", 0, 0, 0.6646]]}}, "values": {"formation_energy_eV_per_atom": -0.39, "energy_above_hull_meV_per_atom": 28, "cohesive_energy_eV_per_atom": 3.97, "band_gap_eV": 0.0, "states_at_fermi_level_per_eV_per_atom": 0.31, "unenhanced_sommerfeld_coefficient_mJ_per_K2_per_mol_of_atoms": 0.72, "density_g_per_cm3": 12.59, "volume_Å3_per_atom": 15.75, "magnetic_order": "antiferromagnetic", "kind_of_order_is_decided_in_this_method": true, "net_moment_μB_per_formula_unit": 0.0, "formation_energy_with_spin_orbit_eV_per_atom": -0.397, "band_gap_with_spin_orbit_eV": 0.0, "states_at_fermi_level_with_spin_orbit_per_eV_per_atom": 0.31, "dimensions_of_bonding": 3, "is_polar": true, "nearest_neighbours_Å": {"Mn–Pd": 2.69, "Mn–Au": 2.77}, "neighbours": {"Mn": "5 Pd (2 at 2.69, 2 at 2.73 and 1 at 3.03 Å), 5 Au (2 at 2.77, 2 at 2.80 and 1 at 2.90 Å) and 2 Mn at 2.92 Å [cuboctahedron]", "Pd": "5 Mn (2 at 2.69, 2 at 2.73 and 1 at 3.03 Å), 5 Au (1 at 2.81, 2 at 2.82 and 2 at 2.84 Å) and 2 Pd at 2.92 Å [cuboctahedron]", "Au": "5 Mn (2 at 2.77, 2 at 2.80 and 1 at 2.90 Å), 5 Pd (1 at 2.81, 2 at 2.82 and 2 at 2.84 Å) and 2 Au at 2.92 Å [cuboctahedron]"}, "lowest_mixture_of_other_formulas": [{"formula": "Mn2Pd3Au3", "space_group": "Cmmm", "share_of_atoms": 0.471, "formation_energy_eV_per_atom": -0.396, "structure_is_from": "our own calculations"}, {"formula": "Mn11Pd12Au", "space_group": "Pmmm", "share_of_atoms": 0.314, "formation_energy_eV_per_atom": -0.532, "structure_is_from": "our own calculations"}, {"formula": "MnAu2", "space_group": "I4/mmm", "share_of_atoms": 0.216, "formation_energy_eV_per_atom": -0.299, "structure_is_from": "the Materials Project"}], "energy_above_that_mixture_meV_per_atom": 28}, "notes_on_the_results": {"notes": ["The crystal's relaxation began in space group I4mm with 3 atoms in the primitive cell, and didn't keep that symmetry.", "Started from a learned potential's guess instead, DFT relaxes the crystal into another form, which isn't clearly lower.", "The pattern of the opposed spins is in doubt, since the order that was lowest in rougher runs seems to lack a change of structure by which the ground state gained.", "Against the structure on which the magnetic orders were first compared, the lowest one's relaxation strains the crystal by up to 13.5%."]}, "run_times": {"relaxation_and_ground_state": ["The learned potential PET-OMat, first guess at the structure, which DFT may not use (3 atoms): 12 s on 4 vCPUs (AMD EPYC).", "r²SCAN single point, 27 runs (spin-polarised): from 7 s (3 atoms, 243 k-points) to 34 s (6 atoms, 968 k-points) on 4 vCPUs (AMD EPYC), summing to 8.1 min.", "r²SCAN single point, 12 runs (spin-polarised): from 10 s to 28 s (both of those: 6 atoms, 576 k-points, light settings) on 16 vCPUs, summing to 3.5 min.", "r²SCAN relaxation, 4 runs (3 atoms, spin-polarised): from 16 s (400 k-points, 7 steps) to 30 s (864 k-points, 9 steps) on 4 vCPUs (AMD EPYC), summing to 83 s.", "r²SCAN relaxation, 12 runs (spin-polarised): from 11 s (6 atoms, 384 k-points, 6 steps) to 33 s (6 atoms, 972 k-points, 5 steps) on 16 vCPUs (AMD EPYC), summing to 4.1 min.", "r²SCAN single point with band energies (6 atoms, 972 k-points, bands at 596 k-points, spin-polarised): 42 s on 16 vCPUs (AMD EPYC).", "r²SCAN single point with density of states (6 atoms, 240 k-points, 1,920-point k-mesh for the density of states, spin-polarised): 25 s on 16 vCPUs (AMD EPYC).", "r²SCAN+SOC single point with density of states (6 atoms, 240 k-points, 1,920-point k-mesh for the density of states): 43 s on 16 vCPUs (AMD EPYC).", "Together these used 3.1 vCPU-hours."]}}